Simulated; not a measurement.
{"formula": "HfCo4Ni", "space_group": "F-43m", "property": "optical response and colour of a metal", "method": {"name": "r²SCAN", "program": "dft", "known_error": "In our tests on 21 metals, its reflectance near 633 nm missed the measured one by 4 percentage points in the median, but by 19 to 28 in copper, TiN and AuAl₂, and in an earlier test by 38 in VN."}, "notes": ["The spectrum is that of independent particles, without local fields or spin–orbit coupling. The free electrons' damping isn't calculated, but taken as 0.1 eV. The transitions between bands are smeared by 0.1 eV, and their lifetimes, which would smooth peaks and dips, are left out.", "A reflectance is a flat surface's at normal incidence, and the colour is that of its mirror reflection in daylight. They and ε are means over polarisations. The film is free-standing and has that mean ε, and the sunlight is AM1.5G. The sphere is far smaller than the wavelength, and a value for a range is a mean over photon energy. The dip is the lowest clear local minimum from 390 to 750 nm, and its place is only rough.", "These are the figures of the magnetic order that is given, and can change much with that order. The plasma energy and colour can be far off if the moments are false.", "The lowest plasmon is taken as the first energy at which ε₁ rises through zero with an ε₂ under 2, or under 5 if that zero is sharp. The strongest peak of energy loss can lie far higher. Over 8 eV ε₁ often grazes zero, so the plasmon can be many eV wide, and another zero could have counted. Its energy hasn't been tested against measurement.", "The remaining notes are on the crystal's structure and ground state.", "r²SCAN puts the magnetic metals Cr, Fe and Co too low in energy beside many of their compounds, so one that has been made can seem unstable, most of all where that element is among its competing phases.", "r²SCAN can give a metal moments that are too large, or that the real one lacks, and can choose the wrong order."], "structure": {"cell": {"a": 6.674}, "sites": [["Hf", "4a", 0, 0, 0], ["Co", "16e", 0.6244, 0.6244, 0.6244], ["Ni", "4c", 0.25, 0.25, 0.25]], "relaxed_in": "r²SCAN", "starting_structure": "a calculated one from the Alexandria database"}, "values": {"unscreened_plasma_energy_of_free_electrons_eV": 3.7, "lowest_plasmon_eV": 10.03, "interband_onset_eV": null, "reflectance_percent": {"450 nm": 60, "550 nm": 57, "633 nm": 58, "650 nm": 58}, "permittivity_at_633_nm": {"ε1": -2.1, "ε2": 24}, "dip_in_reflectance": {"wavelength_nm": 510, "reflectance_percent": 55}, "interband_ε2": {"0.5 eV": 84, "0.75 eV": 62, "1 eV": 73, "1.25 eV": 45, "1.5 eV": 29, "2 eV": 23, "3 eV": 15, "5 eV": 10}, "plasmonic_quality_−ε1/ε2_at_633_nm": 0.09, "colour_CIELAB": {"L*": 80, "a*": 3, "b*": -2, "C*": 3}, "sunlight_absorbed_by_an_opaque_piece_percent": 35, "daylight_through_a_10_nm_film_percent": 20, "absorption_of_a_small_sphere_in_water_um2_per_um3": {"400 to 700 nm": 13, "700 to 1350 nm": 3.9}, "mean_interband_ε2_from_800_to_2500_nm": 58}, "ground_state": {"method": "r²SCAN", "program": "dft", "energy_above_hull_meV_per_atom": 97, "magnetic_order": "ferromagnetic"}, "notes_on_the_results": {"notes": ["The mean ε₁ first rises through zero at 0.78 eV, but with an ε₂ of 63 that is too damped to count as a plasmon. The lowest zero that is sharp, or has little loss, is the plasmon at 10.03 eV.", "The mean ε₂ of the transitions between bands is already over 1 at 0.3 eV, the lowest energy that is looked at, so no onset is given. A clear window, in which it stays under 1 just above the plasmon, is looked for only where the plasmon lies under 5 eV.", "The absorption of a small sphere of it in water has no strong, clear peak between 0.5 and 5 eV, but rises to 51 μm² per μm³ by 5 eV. The sphere's plasmon needs ε₁ near −3.5 and a small ε₂."]}, "run_times": {"this_property": ["r²SCAN single point with independent-particle optics (6 atoms, 11×11×11 k-mesh, 115 bands, k·p interpolation between the k-points, spin-polarised): 3.1 min on 4 vCPUs (Intel Xeon)."]}}